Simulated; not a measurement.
{"formula": "Ra2ZnIrO6", "space_group": "Fm-3m", "property": "magnetocrystalline anisotropy and orbital moments", "method": {"name": "r²SCAN with spin–orbit coupling, in the projected form, by second variation", "program": "dft", "known_error": "Our tests hardly cover such a crystal, and so don't give its error. r²SCAN has no unique form for spins that can tilt. On 60 random magnets with small cells, in the DFT code but with older PAW data and coarser k-meshes, the spin–orbit part in its multicollinear form, which we trust less, differed from the projected form's by a median of 21%, and had the other sign for 6. In the projected form, second variation came within 10% of self-consistent runs for 56 of the 58 of those that had both."}, "notes": ["These values belong to the calculated collinear order, which may well not be the real one, and another order would have others.", "With so heavy an element, second variation can be a third off a self-consistent result.", "With 4d and 5d ions we have set three insulators against measurements, whose sizes are uncertain by a factor of two or three. For SrRu₂O₆ and NaOsO₃ r²SCAN gave the measured easy axis, but a smaller size, by up to about five times, or fifteen with canting left out. For (NH₄)₂ReF₆, with rubidium standing in for its ammonium, it gave about twice the size that a powder's susceptibility suggests, and the other sign.", "The anisotropy is for 0 K, and includes the dipolar energy. We haven't tested the orbital moments against measurements.", "The remaining notes are on the crystal's structure and ground state.", "Nearly all the compounds of Ra from which the hull is built are copies of like elements' compounds, so a missing competing phase is likelier than usual.", "With spin–orbit coupling a gap in r²SCAN is usually too narrow, so it needn't be nearer the real one than the gap without.", "The magnetic orders were compared without spin–orbit coupling, which is strong on Ir, and can change which is lowest.", "r²SCAN can choose the wrong magnetic order, or give one to a crystal that really has none."], "caution": "The crystal's structure or ground state is in some doubt; see the notes after the results.", "values": {"anisotropy_constant_MJ_per_m3": 1.76, "anisotropy_energy_meV_per_magnetic_atom": 1.5, "easy_axis": "c", "direction_is_clear_of_the_known_error": null, "orbital_moments_μB": {"spins along c": {"Ir": -0.009, "O": 0.013}, "spins along a": {"Ir": -0.004, "O": 0.012}}}, "structure": {"cell": {"a": 8.215}, "sites": [["Ra", "8c", 0.25, 0.25, 0.25], ["Zn", "4a", 0, 0, 0], ["Ir", "4b", 0.5, 0.5, 0.5], ["O", "24e", 0.2621, 0, 0]], "relaxed_in": "r²SCAN", "starting_structure": "a guess, made by putting other elements into another crystal's structure, with its cell estimated from like compounds, by learned potentials and a fit to DFT's volumes"}, "ground_state": {"method": "r²SCAN", "program": "dft", "energy_above_hull_meV_per_atom": 3, "magnetic_order": "antiferromagnetic"}, "notes_on_the_results": {"notes": ["In the calculated order, spins are opposed in 2/3 of the Ir–Ir pairs at 5.81 Å and in none at 8.21 Å. The real crystal's pattern can be another.", "These values may be far off, even in sign, since it is an insulator whose Ir has a d orbital of the minority spin that is 54% full.", "Spin–orbit coupling is added to the collinear state by second variation. In r²SCAN the spin moments within atomic spheres are Ir ±1.11, O ±0.19 μB. Without spin–orbit coupling, and on a rough k-mesh, the gap is about 0.7 eV.", "The easy axis comes out as c. Spins at right angles to it, along a, cost 1.52 meV per magnetic atom more, so K = 1.76 MJ/m³. The order has less symmetry than the crystal, and this is for the domain whose spins are reversed by the shortest step along [011] and kept by that along [110].", "In meV per magnetic atom, the energy along a less that along c is made of +1.53 from spin–orbit coupling in second variation and −0.01 from the dipolar fields between the atoms (without a sample's shape). Half the change in each element's spin–orbit energy is Ra +0.95, Zn −0.01, Ir −0.16, O +0.01. That splits what two elements cause together equally between them, and would add up to the first part if second order were exact. Here the shares add up to +0.79, which is far from it, so they are at best a rough guide to which element causes the anisotropy.", "Orbital moments are means over a site's atoms, projected on orthogonalised (Löwdin) atomic orbitals, in second variation, and positive where parallel to the atom's spin.", "The dipolar part is summed over the spin density of the run without spin–orbit coupling. It leaves out each atom's field on itself, taking an atom to be all the points that lie nearest to it.", "In its projected form, r²SCAN sees the spin density only along the direction that is being tested, so a tilt of the spins away from that direction has no exchange field.", "The finest k-mesh has 512 points, with a smearing of 0.05 eV. The directions are compared by their free energies at that smearing. The PAW data and the cutoff, of 627 eV, are the defaults of the DFT code.", "The remaining notes are on the crystal's structure and ground state.", "Without a U, the gap in r²SCAN of a compound with moments on an open d shell can be several times too narrow."]}, "run_times": {"this_property": ["r²SCAN single point (20 atoms, 64 k-points, spin-polarised): 16 s on 4 vCPUs (Intel Xeon).", "NumPy and SciPy, dipolar sum over the spin density: 10 s on 4 vCPUs (Intel Xeon).", "r²SCAN single point with force-theorem magnetic anisotropy, continued from the converged state, 2 runs (20 atoms, 64 k-points, spin-polarised): 66 s and 2.8 min (512-point k-mesh for the non-self-consistent bands) on 4 vCPUs (Intel Xeon).", "Together these used 17 vCPU-minutes."]}}